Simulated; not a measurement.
{"formula": "ZrO2", "space_group": "Fm-3m", "property": "relaxed structure and ground state", "method": {"name": "vdW-DF3-opt2", "program": "VASP 6.6.1", "in_general": "The crystal is relaxed with density functional theory in VASP, a plane-wave PAW code, using vdW-DF3-opt2, a nonlocal van der Waals functional, with spin. DFT starts from a learned potential's guess (PET-MAD or PET-OMat) where that lies near the starting structure, and from the starting structure too where the guess goes far. A few collinear magnetic orders are tried wherever a moment survives, and the relaxation keeps the starting symmetry unless such an order lowers it. All this is at 0 K, for perfectly ordered crystals, without zero-point energy, spin–orbit coupling or a Hubbard U. VASP gives the energies, forces and stresses, and our own optimiser moves the atoms and the cell, with the stress corrected for the finite cutoff.", "caveats": ["Pure ZrO₂ is cubic only when very hot. Cubic crystals measured at room temperature usually hold Y or Ca, with O vacancies. This is the pure oxide."]}, "values": {"volume_Å3_per_atom": 10.98, "density_g_per_cm3": 6.21, "formation_energy_eV_per_atom": -3.626, "band_gap_eV": 3.34, "least_direct_gap_eV": 3.75, "magnetic_order": "none"}, "structure": {"cell": {"a": 5.089}, "sites": [["Zr", "4a", 0, 0, 0], ["O", "8c", 0.25, 0.25, 0.25]], "relaxed_in": "vdW-DF3-opt2", "starting_structure": "a measured one from the Crystallography Open Database", "before_relaxation": {"space_group": "Fm-3m", "cell": {"a": 5.09}, "sites": [["Zr", "4a", 0, 0, 0], ["O", "8c", 0.25, 0.25, 0.25]]}}, "measured": ["Measured at an unlisted temperature: a = 5.090 Å (Katz, Journal of the American Ceramic Society 54, 531, 1971; COD 1521753). The relaxed volume is 0.1% smaller."], "notes_on_the_results": {"notes": ["Relaxed ZrO₂: space group Fm-3m, 3 atoms in the primitive cell, 10.98 Å³ per atom, 6.21 g/cm³", "Neighbours: Zr has 8 O at 2.20 Å [ZrO₈ cube]. O has 4 Zr at 2.20 Å. The shortest Zr–Zr distance is 3.60 Å.", "Formation energy: −3.626 eV per atom, from hcp Zr (space group P6_3/mmc) and O₂ molecules.", "Magnetism: no moments survive from a start with parallel spins.", "Band gap (vdW-DF3-opt2): 3.34 eV, indirect, from X to Γ. The least direct gap is 3.75 eV, at X."]}, "run_times": {"this_calculation": ["VASP, vdW-DF3-opt2 single point, 2 runs (3 atoms): 13 s (5×5×5 k-mesh, spin-polarised, light settings) and 15 s (9×9×9 k-mesh) on 16 vCPUs.", "The learned potential PET-OMat, finite-difference Hessian to precondition DFT's relaxation (3 atoms): 9 s on 4 vCPUs (AMD EPYC).", "VASP, vdW-DF3-opt2 relaxation (3 atoms, 5×5×5 k-mesh, 3 steps): 17 s on 16 vCPUs (AMD EPYC).", "VASP, vdW-DF3-opt2 single point with band energies (3 atoms, 7×7×7 k-mesh, bands at 78 k-points): 27 s on 16 vCPUs (AMD EPYC).", "Together these used 20 vCPU-minutes."]}}